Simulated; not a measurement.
{"formula": "CsAs", "space_group": "P-62m", "property": "electric field gradients and quadrupole couplings", "method": {"name": "r²SCAN+rVV10", "program": "dft", "known_error": "In our tests on 74 crystals, 83 quadrupole couplings of various elements lay typically 10% from the measured ones, and within 25% four times in five, though small ones can be far off."}, "notes": ["The gradients are for atoms at rest. Vzz is the tensor's principal value of largest size. A coupling is the size of eQVzz/h, for the isotope's tabulated quadrupole moment Q (Stone, IAEA, INDC(NDS)-0833, 2021). A site's number counts its element's sites in the structure's order.", "The remaining notes are on the crystal's structure and ground state.", "A real form can lie above another if it is made at high pressure or temperature. DFT can also misrank two forms, as r²SCAN puts rutile above anatase, and hcp Co above bcc."], "caution": "The crystal's structure or ground state is in some doubt; see the notes after the results.", "structure": {"cell": {"a": 12.114, "c": 10.5}, "sites": [["Cs", "2e", 0, 0, 0.1782], ["Cs", "4h", "1/3", "2/3", 0.1784], ["Cs", "6i", 0.3015, 0, 0.2683], ["Cs", "6i", 0.6291, 0, 0.316], ["As", "3f", 0.5337, 0, 0], ["As", "3g", 0.8834, 0, 0.5], ["As", "6j", 0.1176, 0.7695, 0], ["As", "6k", 0.2236, 0.5435, 0.5]], "relaxed_in": "r²SCAN+rVV10", "starting_structure": "a measured one from the Crystallography Open Database"}, "values": {"sites": {"Cs1": {"Vzz_1e21_V_per_m2": -3.53, "asymmetry": 0.0, "isotope": "133Cs", "quadrupole_coupling_size_MHz": 0.292, "highest_NQR_line_MHz": 0.063}, "Cs2": {"Vzz_1e21_V_per_m2": -2.31, "asymmetry": 0.0, "isotope": "133Cs", "quadrupole_coupling_size_MHz": 0.192, "highest_NQR_line_MHz": 0.041}, "Cs3": {"Vzz_1e21_V_per_m2": 6.39, "asymmetry": 0.52, "isotope": "133Cs", "quadrupole_coupling_size_MHz": 0.53, "highest_NQR_line_MHz": 0.11}, "Cs4": {"Vzz_1e21_V_per_m2": -3.79, "asymmetry": 0.13, "isotope": "133Cs", "quadrupole_coupling_size_MHz": 0.314, "highest_NQR_line_MHz": 0.067}, "As1": {"Vzz_1e21_V_per_m2": -38.2, "asymmetry": 0.19, "Vzz_axis": "along c", "isotope": "75As", "quadrupole_coupling_size_MHz": 287, "highest_NQR_line_MHz": 145}, "As2": {"Vzz_1e21_V_per_m2": -34.8, "asymmetry": 0.13, "Vzz_axis": "along c", "isotope": "75As", "quadrupole_coupling_size_MHz": 261, "highest_NQR_line_MHz": 131}, "As3": {"Vzz_1e21_V_per_m2": -36.4, "asymmetry": 0.13, "Vzz_axis": "along c", "isotope": "75As", "quadrupole_coupling_size_MHz": 274, "highest_NQR_line_MHz": 137}, "As4": {"Vzz_1e21_V_per_m2": -37.3, "asymmetry": 0.13, "Vzz_axis": "along c", "isotope": "75As", "quadrupole_coupling_size_MHz": 281, "highest_NQR_line_MHz": 141}}}, "ground_state": {"method": "r²SCAN+rVV10", "program": "dft", "energy_above_hull_meV_per_atom": 24, "magnetic_order": "none"}, "notes_on_the_results": {"notes": ["By Löwdin's projections, As1's p orbital along the axis of Vzz holds 1.52 electrons, and the two across it 0.97 each on average; As3's p orbital along the axis of Vzz holds 1.54 electrons, and the two across it 0.98 each on average; As4's p orbital along the axis of Vzz holds 1.54 electrons, and the two across it 0.98 each on average. These counts move charge from anions to cations, so they compare only between sites with like neighbours, and to about 0.03 electron. In our tests such counts followed large changes of a gradient, but not always those of about 10%.", "The remaining notes are on the crystal's structure and ground state.", "The crystal lies 24 meV per atom above another structure of this formula, one built by analogy with a form of CsSb, in space group P2_1/c.", "At its size, the gap in r²SCAN+rVV10 is typically 20 to 40% too narrow, by our tests, and can be under half the real one."]}, "run_times": {"this_property": ["r²SCAN+rVV10 single point with electric field gradients (36 atoms, 36 k-points): 37 s on 16 vCPUs (AMD EPYC).", "r²SCAN+rVV10 single point (36 atoms, 36 k-points): 60 s on 16 vCPUs (AMD EPYC).", "Together these used 26 vCPU-minutes."]}}